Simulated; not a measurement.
{"film": "Mo", "face": "Mo(111)", "precursor": "MoF6", "co_reactants": ["CH3OH"], "about": "A calculated cycle of thermal atomic layer deposition (ALD), in growth on one face of the film itself, so it says nothing of nucleation on another material. Its values are calculated, and use a measurement only where they say so. The precursor and the process may never have been tried, and volatility wasn't calculated. * marks an adsorbed species, (g) a gas and (s) a solid. Formulas show which atoms are joined, and no multiple bonds.", "caveat": "In rev-vdW-DF2's tests of this slab with Cl, CO and an adatom, a finer k-mesh than the energies' moved an energy of adsorption by up to 0.03 eV (1.5%), a wider cell (where the site was the same) by 0.010 eV (0.6%), and more held layers by 0.06 eV (3.7%), where the percentages are of those energies' mean size.", "series": ["Thermal ALD on Mo(111) with CH3OH, in which the metal's precursor changes", "Thermal ALD on Mo(111) from MoF6, in which the co-reactant changes", "Thermal ALD from MoF6 and CH3OH, in which the film or its face changes"], "conditions": "MoF6 at 10 Pa for 2 s, then CH3OH at 100 Pa for 10 s, each followed by 5 s in vacuum.", "method": {"slab": "The slab was cut from the crystal at rev-vdW-DF2's lattice (a = 3.149 Å), and is 9.7 Å thick, with its lowest 50% of atoms held. In rev-vdW-DF2 its surface energy is 8% above that of the lowest face that was tried, (110).", "dft": "Plane-wave PAW DFT in our DFT code. Each adsorbed fragment and each step was calculated alone on a slab about 11 to 14 Å wide. Learned potentials proposed poses and paths, and rev-vdW-DF2 gave the structures and the adsorbates' harmonic vibrations. r²SCAN+rVV10, optB88-vdW and RPBE are single points on those. optB88-vdW is close kin to rev-vdW-DF2, so their agreement shows little. RPBE has no dispersion, and can leave a molecule unbound on those structures, which acts as a false barrier to its landing, so its kinetics means little for bulky precursors.", "network": "The steps were listed by rule: the loss of each ligand, the scissions of small fragments, chosen transfers of H and of ligands, and the ways to volatile products. A step outside that list may be faster. A metal complex or silane that any of our cycles doses is taken only in the pose in which it lands, even where a step makes it on the face. Some have a form that is lower by 0.2 to about 2 eV, so such a step can be far too slow. No step here joins C* to C2*, which can matter. ", "rates": "Harmonic transition-state theory, on the adsorbates' own modes less a saddle's lowest, with those under 50 cm⁻¹ raised to that, and ideal gases with their full entropy. There's no tunnelling, and equivalent paths count once. Diffusion and a molecule's landing in its adsorbed state are assumed to have no barrier. An atom joins or leaves a solid, with no barrier, as a bare adatom. On a flat face a lone one usually lies well above the solid, so the last ligand may leave more easily at a real step or island. A metal atom can also do so with one of the face's O, as at a kink, and in a further run with one halogen. Either can give etching, which may or may not be real. Where DFT's layers of a compound film's own elements, or of Al or Zn, gather into islands, atoms also pass straight between those and the solids, which can speed etching as well as growth, though a step's values are a lone adatom's. Other atoms first have to leave theirs.", "simulation": "Our own mean-field rate equations, with 15 sites a nm² and nothing fitted to measurements, ran from the clean face for up to 100 cycles. Residues can go on building up for thousands, so even a growth that isn't marked as still changing may later fall, or stop. By-products never return, one with a metal, Si or B but no C or H leaves no faster than its vapour pressure in that functional allows (where it isn't also a reactant, and the calculated solids and 100 Pa of O2 can make it up; RPBE's is often many powers of ten above the others', and can give false etching), and the face keeps its structure. In a cycle, residues stay on top and block the face, and a solid that their chemical potentials favour is only noted. The precursor was also run by itself, on the steps that all its cycles on this face share, and once more with its metal's carbides, nitrides, oxides and phosphides free to grow and one atomic layer of the film within reach. Any carbon of its own can also become graphite, with no barrier, in a third such run, and in no other. In those three its own O, and its N except on a nitride, are crowded as its other fragments are. No other solid has a surface of its own, so the model can miss the growth of an oxide that ends a real window. The cycles ended sooner only where they repeated exactly, or were very slow to integrate. Any others are marked as still changing if their deposit varied by over 5% plus 0.005 atoms a nm² in the last 30, unless they swing. A swing's mean can depend on the time steps. Bare foreign adatoms that are under 1e-20 a site name no solid, unless the face also holds islands of them, or bare carbon chains.", "crowding": "A fragment's binding weakens as in DFT's layers of it, or of one with the same two or more atoms other than H, and steeply beyond the densest, which a small cell can make too sharp for a large ligand. Any other, and NH3, is raised by the layer's spreading pressure times its van der Waals footprint, and if it's volatile by at most its binding. Any attraction in DFT's layers is left out, unless single atoms gather into islands. A gas with a calculated vapour pressure counts as volatile above 1e-4 Pa, a sharp switch that can itself start or stop the growth. Only this cycle's own layers lend their curves, so another cycle on this face may crowd the same fragment differently. A molecule that may lie on top of the layer takes almost no room, so one that evaporates slowly can pile up past a layer. A metal complex's saddle is raised as its reactants are, and any other by the mean of its two sides. There are no hydrogen bonds between unlike species, so NH3 and H2O are hindered too much. In 5678 of our rev-vdW-DF2 calculations of a fragment or a saddle in a layer of another, made after this rule was chosen, the mean rise was 0.52 eV, and 0.80 eV by this rule, whose mean error was 0.50 eV (77% of the rises' mean size). 40% of those layers were of O, CO, Cl or F, and 75% on pure metals. A full layer can jam, since a step's products need their whole size in it, which can give a false lack of growth. Growth can be very sensitive to those sizes: making one residue 7% smaller cut one cycle's a hundredfold, and giving fragments that differ only in H their own sizes, in place of one, moved some onsets by over 200 K, in several functionals alike. The model also assumes that H crowds only H, that bare metal atoms crowd only each other, that a co-reactant's own O, N, halogen, Si, B, Al or Zn species crowd only each other (but for O beside a halide or oxide precursor), and that all the rest crowd each other. In DFT's layers those groups do crowd each other. The assumption stands in for a real layer's defects and for reactions on top of it, so the groups' amounts can add up to more than a real face holds. One further run has a single group."}, "checks_against_measurements": ["This model missed our pass mark against published processes (70% of each outcome right, and temperatures within 50 K, better than guessing their median and 75% in order). So did an earlier version, whose cases guided its changes. It ran at its own doses, on flat faces, and is fitted to no case, but wasn't built blind to any. Growth counted, self-limited or not, at any temperature that the paper tried, unless one foreign solid stayed favoured. The figures are rev-vdW-DF2's. Its new cases are too few for a pass. Of 6 processes that grew the metal, it grew it in 3, but all of those are just old cases with one more dose. In 6 that grew an oxide or a nitride, it grew no metal, but nothing else either. For 7 precursors, its temperatures of decomposition were a mean 219 K from the published ones (42% of the absolute temperature; +162 K with its sign), or 120 K (23%; +40 K) if their carbon can become graphite, against 85 K for guessing their median. Many of the published ones are only upper bounds, and one is disputed. On the old cases, which are no test of the changes, it grew the metal in 19 of the 24 that did (RPBE in 4, and rev-vdW-DF2 in 2 if every adsorbate crowds every other), and wrongly in 3 of the 11 that didn't. It was off by 78 K (16%; +58 K) in 18 lowest reported temperatures of growth, against 47 K for guessing, and by 267 K (50%; +255 K) in 8 of decomposition, or 126 K (24%; +37 K) with graphite, against 86 K. Temperatures outside 50 to 650 °C count as those ends, and without graphite 9 of the 15 precursors didn't decompose below 650 °C. Most of the processes that grew the metal burn the ligands of Ru, Rh or Ir, and none confirms the model's growth from a chloride, or of a silicide or an aluminide.", "The model also missed our pass mark on published processes for Co, Cu, Ni, Pt, W and four nitrides, with no silicide or aluminide among them. They were listed beforehand, but the model was then changed after runs on closely related cycles, and a few weren't calculated. In rev-vdW-DF2 it grew the metal in 13 of 15 that did (7 if every adsorbate crowds every other, and 4 in RPBE), though two of those were only a Cu precursor's own decomposition. The count stayed at 13 until more of nitrogen's steps were added, which made it 14, but that came after these results had been seen, so the gain is no test. It grew the metal in just 2 of 12 more that had been set aside as poorer tests. It grew a conducting nitride in 2 of 10 that did, and only from 450 °C. Of 28 that gave an oxide, another nitride or nothing, it wrongly grew the conductor in 11 (4 with that crowding), and nothing in 14. With O₂ or O₃ as the only co-reactant, all 12 processes of Co, Cu, Ni and W really gave oxides, but it gave the metal in 7. It was off by a mean 122 K (23% of the absolute temperature; +89 K with its sign) in 11 lowest reported temperatures of growth, most of all on the nitrides, against 79 K for guessing their median. In 11 temperatures of decomposition, many only bounds and none on Cu or Ni, it was off by 264 K (51%; +264 K), or 135 K (26%; +84 K) with graphite, against 66 K. Those figures count as 650 °C the 2 that didn't grow below that, and the 7 that didn't decompose (1 with graphite).", "Against the tabulated enthalpies of 26 whole reactions of 12 precursors (halides, carbonyls and RuO₄), for each molecule of precursor, the mean absolute error was 1.57 eV (47% of the mean size) in rev-vdW-DF2, 1.59 (47%) in r²SCAN+rVV10, 1.94 (57%) in optB88-vdW and 1.76 (52%) in RPBE. Every one was too far uphill in every method, so the methods' spread doesn't show this error. VASP repeated three of them in all but RPBE, and was a further 0.05 to 0.36 eV uphill (2% to 13% of the error). In rev-vdW-DF2, 93 differences between them of over 0.3 eV (5.1 on average) were 15% off, and 95% had the right sign. So rev-vdW-DF2 missed our pass mark (0.5 eV and 15%). For 3 that burn two precursors' ligands, the mean absolute error was 5.53 eV (8.9% of the mean size) in rev-vdW-DF2, 4.46 (7.1%) in r²SCAN+rVV10, 5.67 (9.1%) in optB88-vdW and 4.88 (7.8%) in RPBE. So rev-vdW-DF2 missed our pass mark (the same).", "Against 15 barriers of small molecules on Ru, Rh, Ir and NiAl, derived from measurements (three are those of functionals that match molecular beams, one of them RPBE), the mean absolute error was 0.41 eV (46% of the mean size) in rev-vdW-DF2, 0.50 (55%) in r²SCAN+rVV10, 0.35 (39%) in optB88-vdW and 0.16 (18%) in RPBE. On average rev-vdW-DF2 put the 7 from the gas 0.56 eV (77%) too low, the 5 splittings on the surface 0.29 eV (31%) too low and the 3 recombinations 0.28 eV (22%) too high. In rev-vdW-DF2, 29 differences between them of over 0.2 eV (0.87 on average) were 58% off, and 86% had the right sign. So rev-vdW-DF2 missed our pass mark (0.2 eV and 25%, with differences under 50% off and 85% right in sign). RPBE met it. Trends between faces are barely tested. No measured case had a halogen, a precursor or a large ligand, or was on Mo or a silicide.", "Against 9 binding energies of H, O and small molecules on Ru, Rh and Ir, derived from measurements, the mean absolute error was 0.33 eV (29% of the mean size) in rev-vdW-DF2, 0.49 (43%) in r²SCAN+rVV10, 0.33 (29%) in optB88-vdW and 0.29 (25%) in RPBE. In rev-vdW-DF2, all of them were too strong. RPBE's error is mostly that of NH₃ and two alkanes, which it binds too weakly or not at all. In rev-vdW-DF2, 7 differences between them of over 0.2 eV (0.61 on average) were 25% off, and 100% had the right sign. So rev-vdW-DF2 missed our pass mark (0.2 eV and 25%, with differences under 50% off and 85% right in sign). Trends between faces are barely tested. No measured case had a halogen, a precursor or a large ligand, or was on Mo or a compound."], "this_network": {"fragments": 51, "steps": {"with a saddle": 76, "with no saddle on their lowest proposed path": 3, "with an estimated top": 1, "dropped, since a fragment of theirs falls apart by itself": 3}, "layers": 11}, "how_steps_are_given": "Each functional's list is the reaction energy and the barrier (electronic, in eV), and log10 of the rate constant per second at 200, 300 and 400 °C. All are for the bare face, and count from reactants that lie apart, so crowding changes them. A rate is the constant times each reactant's coverage, and a landing's is for one site at its dose's pressure. The bonds and the prefactor are rev-vdW-DF2's, and the prefactor goes with the electronic barrier at 300 °C. The lists of fastest steps rank only scissions, chosen transfers and desorption, and not additions or most other reverse steps, which may be faster.", "cycle": {"simulation": "rev-vdW-DF2's at 400 °C", "outcome": "etching, with solid MoC favoured", "route": "A closed route for one unit of film, which doesn't run at any useful rate. It's pieced together from the commonest steps in any of that simulation's cycles, with a preference for taking up a co-reactant and for ordinary by-products.", "net": {"reaction": "MoF6(g) + 3/2 CH3OH(g) → Mo(s) + 3/2 CO(g) + 6 HF(g)", "electronic energy, and free energy at 200, 300 and 400 °C with each gas at 1 bar, in eV": {"rev-vdW-DF2": [3.8, 0.16, -0.53, -1.23], "r²SCAN+rVV10": [4.23, 0.59, -0.11, -0.8], "optB88-vdW": [4.1, 0.46, -0.24, -0.93], "RPBE": [3.28, -0.36, -1.05, -1.75]}, "agreement": "The functionals agree on the sign at 300 °C, where they differ by up to 0.94 eV, or 195% of its mean size.", "by_other_methods": {"about": "Enthalpy at 298 K, partly from measurement. The gases and the solid's free atoms are in each method, in Gaussians, with rev-vdW-DF2's vibrations. The atoms condense by their elements' measured enthalpies of sublimation (CRC Handbook, 2000), and a compound forms from its elements in rev-vdW-DF2. It has no spin–orbit coupling, whose lowering of a heavy atom would put deposition further downhill. No rate or simulation uses it. Against the tabulated enthalpies of 12 reductions of gaseous halides and oxides by H₂, the mean absolute error was 0.46 eV (20% of the mean size) in ωB97M-V, 0.55 (23%) in ωB97M(2) and 0.35 (15%) in CCSD(T). So ωB97M-V missed our pass mark (0.5 eV and 15%). On the 26 reactions by which the slabs' methods were checked, the mean absolute error was 0.72 eV (21% of the mean size) in ωB97M-V, 0.85 (25%) in ωB97M(2) and 0.32 (9.4%) in CCSD(T). On the 3 that burn ligands, the mean absolute error was 1.68 eV (2.7% of the mean size) in ωB97M-V, 1.68 (2.7%) in ωB97M(2) and 0.32 (2.1%) in CCSD(T) (on the 1 that gave a value). No scored case had Rh or Ir.", "enthalpy_at_25_°C_eV": {"CCSD(T)": 0.35, "ωB97M-V": 0.94, "ωB97M(2)": 1.25}}}, "doses": [{"dose": "MoF6", "sum": "MoF6(g) → Mo(s) + 6 F*", "steps": [{"step": "MoF6(g) → MoF6*", "rev-vdW-DF2": [-3.25, 0.0, 3.7, 3.7, 3.7], "r²SCAN+rVV10": [-4.07, 0.0, 3.7, 3.7, 3.7], "optB88-vdW": [-3.51, 0.0, 3.7, 3.7, 3.7], "RPBE": [-2.6, 0.0, 3.7, 3.7, 3.7]}, {"step": "MoF6* → MoF5* + F*", "rev-vdW-DF2": [-2.36, 0.08, 10.4, 10.5, 10.6], "r²SCAN+rVV10": [-2.43, 0.0, 12.9, 12.7], "optB88-vdW": [-2.21, 0.06, 10.6, 10.7, 10.8], "RPBE": [-1.73, 0.35, 7.5, 8.1, 8.6], "bonds_at_the_saddle": "Mo–F 2.20 Å", "log10_prefactor": 11.2}, {"step": "MoF5* → MoF3* + 2 F*", "note": "Its lowest proposed path had no saddle. Any further barrier is the height of a pose on that path over the lowest one. In DFT further bonds parted beyond its top. No minimum was found for MoF4*, whose pieces stand for it.", "rev-vdW-DF2": [-2.02, 0.1], "r²SCAN+rVV10": [-1.79, 0.13], "optB88-vdW": [-2.01, 0.12], "RPBE": [-2.52, 0.15], "log10_prefactor": 14.0}, {"step": "MoF3* → MoF2* + F*", "rev-vdW-DF2": [0.0, 0.18, 11.0, 11.3, 11.5], "r²SCAN+rVV10": [0.08, 0.24, 10.3, 10.8, 11.1], "optB88-vdW": [-0.01, 0.17, 11.1, 11.4, 11.6], "RPBE": [-0.1, 0.1, 11.8, 12.0, 12.1], "bonds_at_the_saddle": "Mo–F 3.01 Å", "log10_prefactor": 12.9}, {"step": "MoF2* → MoF* + F*", "rev-vdW-DF2": [0.12, 0.29, 9.8, 10.4, 10.8], "r²SCAN+rVV10": [0.23, 0.38, 8.9, 9.6, 10.1], "optB88-vdW": [0.1, 10.0, 10.5, 10.9], "RPBE": [0.02, 0.21, 10.7, 11.1, 11.4], "bonds_at_the_saddle": "Mo–F 3.20 Å"}, {"step": "MoF* → Mo* + F*", "rev-vdW-DF2": [0.3, 0.48, 7.8, 8.7, 9.3], "r²SCAN+rVV10": [0.43, 0.6, 6.5, 7.7, 8.4], "optB88-vdW": [0.27, 0.45, 8.1, 8.9, 9.5], "RPBE": [0.21, 0.42, 8.5, 9.2, 9.8], "bonds_at_the_saddle": "Mo–F 3.62 Å", "log10_prefactor": 12.9}, {"step": "Mo* → Mo(s)", "reaction_energy_eV": {"rev-vdW-DF2": -0.21, "r²SCAN+rVV10": -0.24, "optB88-vdW": -0.19, "RPBE": -0.17}}]}, {"dose": "CH3OH", "sum": "3/2 CH3OH(g) + 6 F* → 3/2 CO(g) + 6 HF(g)", "steps": [{"step": "CH3OH(g) → CH3OH*", "times": "3/2", "rev-vdW-DF2": [-0.91, 0.0, 5.2, 5.1, 5.1], "r²SCAN+rVV10": [-1.03, 0.0, 5.2, 5.1, 5.1], "optB88-vdW": [-0.93, 0.0, 5.2, 5.1, 5.1], "RPBE": [-0.39, 0.0, 5.2, 5.1, 4.9]}, {"step": "CH3OH* + F* → CH3O* + HF*", "times": "3/2", "rev-vdW-DF2": [0.4, 0.4, 8.7, 9.4, 9.8], "r²SCAN+rVV10": [0.34, 0.34, 9.7, 10.2, 10.5], "optB88-vdW": [0.44, 0.44, 8.4, 9.1, 9.6], "RPBE": [0.62, 0.69, 5.7, 6.9, 7.7], "bonds_at_the_saddle": "O–H 2.34 Å, H–F 0.97 Å", "log10_prefactor": 12.9}, {"step": "CH3O* → HCHO* + H*", "times": "3/2", "rev-vdW-DF2": [-0.14, 0.64, 7.0, 7.9, 8.6], "r²SCAN+rVV10": [-0.19, 0.67, 6.7, 7.7, 8.3], "optB88-vdW": [-0.09, 0.74, 5.9, 7.0, 7.8], "RPBE": [-0.02, 0.81, 5.3, 6.5, 7.3], "bonds_at_the_saddle": "C–H 1.58 Å", "log10_prefactor": 13.6}, {"step": "HCHO* → HCO* + H*", "times": "3/2", "rev-vdW-DF2": [0.05, 0.55, 8.8, 9.6, 10.2], "r²SCAN+rVV10": [0.0, 0.57, 8.6, 9.5, 10.1], "optB88-vdW": [0.11, 0.61, 8.3, 9.2, 9.8], "RPBE": [0.05, 0.57, 8.6, 9.5, 10.0], "bonds_at_the_saddle": "C–H 1.63 Å", "log10_prefactor": 14.5}, {"step": "HCO* → CO* + H*", "times": "3/2", "rev-vdW-DF2": [-0.59, 0.1, 12.9, 12.9], "r²SCAN+rVV10": [-0.62, 0.1, 12.9, 12.9], "optB88-vdW": [-0.56, 0.15, 12.4, 12.5, 12.6], "RPBE": [-0.56, 0.12, 12.7, 12.8, 12.8], "bonds_at_the_saddle": "C–H 1.41 Å", "log10_prefactor": 13.8}, {"step": "CO* → CO(g)", "times": "3/2", "rev-vdW-DF2": [2.03, 2.03, -5.0, -1.3, 1.3], "r²SCAN+rVV10": [2.18, 2.18, -6.6, -2.6, 0.1], "optB88-vdW": [1.92, 1.92, -3.8, -0.3, 2.1], "RPBE": [1.42, 1.42, 1.5, 4.0, 5.8], "log10_prefactor": 16.6}, {"step": "F* + H* → HF*", "times": "9/2", "rev-vdW-DF2": [1.51, 1.6, -3.3, -0.4, 1.7], "r²SCAN+rVV10": [1.59, 1.7, -4.3, -1.3, 0.9], "optB88-vdW": [1.6, 1.7, -4.3, -1.2, 1.0], "RPBE": [1.55, 1.69, -4.2, -1.2, 1.0], "bonds_at_the_saddle": "F–H 1.18 Å", "log10_prefactor": 13.7}, {"step": "HF* → HF(g)", "times": "6", "rev-vdW-DF2": [0.53, 0.53, 9.0, 9.9, 10.5], "r²SCAN+rVV10": [0.64, 0.64, 7.8, 8.9, 9.7], "optB88-vdW": [0.52, 0.52, 9.0, 9.9, 10.6], "RPBE": [0.26, 0.26, 11.9, 12.3, 12.6], "log10_prefactor": 14.5}]}]}, "competing_reactions": {"fastest_steps_of_each_reactant_and_ligand": {"MoF6*": [{"step": "MoF6* → MoF5* + F*", "values": "as above"}, {"step": "MoF6* + H* → MoF5* + HF*", "note": "Its top isn't a converged saddle, but is held where a learned potential's was. In DFT further bonds parted beyond its top.", "rev-vdW-DF2": [-0.85, 8.2, 8.7, 9.1], "r²SCAN+rVV10": [-0.84, 0.02, 10.9, 11.0, 11.0], "optB88-vdW": [-0.62, 0.25, 8.5, 8.9, 9.3], "RPBE": [-0.18, 0.59, 4.9, 6.0, 6.8], "log10_prefactor": 11.1}, {"step": "MoF6* → MoF6(g)", "rev-vdW-DF2": [3.25, 3.25, -20.0, -14.2, -10.0], "r²SCAN+rVV10": [4.07, 4.07, -28.7, -21.3, -16.1], "optB88-vdW": [3.51, 3.51, -22.8, -16.4, -12.0], "RPBE": [2.6, 2.6, -13.2, -8.5, -5.2], "log10_prefactor": 14.4}], "CH3OH*": [{"step": "CH3OH* → CH3O* + H*", "rev-vdW-DF2": [-1.11, 0.43, 10.4, 10.8, 11.2], "r²SCAN+rVV10": [-1.26, 0.49, 9.7, 10.3, 10.7], "optB88-vdW": [-1.16, 0.43, 10.3, 10.8, 11.1], "RPBE": [-0.92, 0.54, 9.2, 9.9, 10.4], "bonds_at_the_saddle": "O–H 1.31 Å", "log10_prefactor": 14.6}, {"step": "CH3OH* + F* → CH3O* + HF*", "values": "as above"}, {"step": "CH3OH* → CH3OH(g)", "rev-vdW-DF2": [0.91, 0.91, 6.9, 8.4, 9.4], "r²SCAN+rVV10": [1.03, 1.03, 5.5, 7.3, 8.5], "optB88-vdW": [0.93, 0.93, 6.6, 8.2, 9.2], "RPBE": [0.39, 0.39, 12.4, 12.9], "log10_prefactor": 16.3}]}, "the_precursor_alone": {"about": "One dose and purge of the precursor on the clean face at 400 °C, in rev-vdW-DF2's simulation.", "gases_given_off_less_taken_up_per_nm2": {"MoF5(g)": 46, "MoF6(g)": -42, "MoF4(g)": 0.0057}, "left_on_each_nm2": {"F*": 20, "Mo*": 0.97}, "doubt": "For its gases to leave at 400 °C, the model's crowding has to weaken their binding: MoF5's by at least 2.2 eV. On a real face they may stay, or react in another way.", "one_of_its_routes": "MoF6(g) → MoF5(g) + F*", "steps": [{"step": "MoF6(g) → MoF6*", "values": "as above"}, {"step": "MoF6* → MoF5* + F*", "values": "as above"}, {"step": "MoF5* → MoF5(g)", "rev-vdW-DF2": [4.95, 4.95, -33.0, -24.0, -17.7], "r²SCAN+rVV10": [5.63, 5.63, -40.2, -29.9, -22.7], "optB88-vdW": [5.0, 5.0, -33.5, -24.4, -18.0], "RPBE": [3.46, 3.46, -17.2, -10.9, -6.5], "log10_prefactor": 19.5}]}, "by_thermodynamics": {"about": "Each reactant's most favourable overall reaction by itself or with the film, whatever its rate, among the calculated solids and this network's gases, by rev-vdW-DF2's free energy at 300 °C.", "MoF6": "none", "CH3OH": {"reaction": "5/2 Mo(s) + CH3OH(g) → Mo2C(s) + 1/2 MoO2(s) + 2 H2(g)", "electronic energy, and free energy at 200, 300 and 400 °C with each gas at 1 bar, in eV": {"rev-vdW-DF2": [-1.41, -2.13, -2.19, -2.26], "r²SCAN+rVV10": [-1.32, -2.03, -2.09, -2.16], "optB88-vdW": [-1.53, -2.25, -2.31, -2.38], "RPBE": [-0.63, -1.35, -1.41, -1.48]}, "agreement": "The functionals agree on the sign at 300 °C, where they differ by up to 0.90 eV, or 45% of its mean size."}}, "decomposition_in_the_gas": {"method": "Single points in Gaussian bases in our DFT code, on PBE0-D3(BJ) structures, for the single steps that a search with the learned potential OrbMol-v2 found likeliest. Saddles have transition-state theory's rates, and bonds that break without one a ceiling, from rejoining at every collision. The rates are for 10 Pa of the vapour in 100 Pa of N2, and are forward ones alone, so less is lost where the products rejoin. Surfaces, chains and routes of several steps aren't counted, and can be far faster. Against 5 measured rates of silanes' and aluminium alkyls' eliminations at high pressure, the rates were off by a mean factor of 18.1 in ωB97M-V, 19.8 in PBE0-D3(BJ) and 86.0 in r²SCAN-D4. As free-energy barriers, in ωB97M-V, 8 differences between them of over 0.2 eV (0.68 on average) were 29% off, and 100% had the right sign. So ωB97M-V missed our pass mark (tenfold, with differences under 50% off and 85% right in sign). No transition metal's rate was checked, nor the slowing at low pressure. These rates aren't in the simulation.", "MoF6": {"fastest_at_400_°C": "MoF6 → MoF5 + F", "log10 of a ceiling on the calculated channels' forward rate per second at 200, 300 and 400 °C": {"ωB97M-V": [-19.4, -12.8, -8.2], "PBE0-D3(BJ)": [-20.0, -13.2, -8.6], "r²SCAN-D4": [-26.0, -18.2, -12.8], "ωB97M(2)": [-21.4, -14.5, -9.6], "CCSD(T)": [-19.9, -13.2, -8.6]}}, "CH3OH": {"fastest_at_400_°C": "CH3OH → CH3 + OH", "log10 of a ceiling on the calculated channels' forward rate per second at 200, 300 and 400 °C": {"ωB97M-V": [-27.2, -20.1, -15.0], "PBE0-D3(BJ)": [-26.3, -19.3, -14.4], "r²SCAN-D4": [-24.5, -17.9, -13.2], "ωB97M(2)": [-27.5, -20.3, -15.2], "CCSD(T)": [-26.8, -19.7, -14.8]}}}}, "simulated_growth": {"about": "Simulated every 25 °C. Growth is the metal's atoms a nm² in the last cycle, and counts from 0.15. It's unlimited, as in chemical vapour deposition, if it's over 30 or if a dose of the precursor by itself still deposits over a quarter as much after 200 to 1,900 s of it, on the shared steps, which lack any traps or routes that this cycle's add. That deposit may then still be changing, by tenfold or more. What one reactant deposits otherwise is named at about that share, and etching is a net loss of the metal. Such rates assume an endless supply of gas. Self-limited growth needn't be saturated, since the cycle may clear the residues that stop a reactant by itself. A window is where growth is self-limited, the metal's share of the deposit is within 9 at.% of the film's, the precursor doesn't go on depositing with its residues, and no foreign solid is named. One is named only if it's favoured at the end of every dose (in unlimited growth, of the precursor's), among the elements and the incomplete set of compounds, nearly all binary, that were calculated. The face also has to hold over one atom a nm² of each of its foreign elements, even if only in whole ligands, so a solid may be favoured within a window too. Of several, the one that gains most for each of its atoms is named, though another may be more stable. Where the cycles swing, and no solid passes that test in all of them, one that passes it in over half of them is named. All four functionals put every checked deposition from a halide, a carbonyl or RuO4 too far uphill, by about half of its enthalpy's mean size, so a lack of growth, or etching, may be false even where they agree.", "doubt": "At 250 °C in r²SCAN+rVV10; 250 °C in optB88-vdW the cycles don't settle, but swing, and their mean is given. Such swings need the model's uniform layer, and may not be real. Near or below the simulated amounts of F*, DFT's layers rebuild the face or react, so their saturation is unsure, and a real face may go on reacting.", "rev-vdW-DF2": {"outcomes": {"50 to 100 °C": "no growth of Mo", "125 to 150 °C": "no growth of Mo, with solid C favoured", "175 to 225 °C": "no growth of Mo, with solid MoF3 favoured", "250 °C": "etching, with solid MoF3 favoured", "275 to 350 °C": "etching, with solid C favoured", "375 to 400 °C": "etching, with solid MoC favoured", "425 °C": "etching, with solid C favoured", "450 to 650 °C": "etching, with solid MoC favoured"}, "°C": [100, 150, 200, 250, 300, 350, 400], "Mo in a cycle": [-0.011, 0, 0, -4.1, -2.0, -0.83, -0.57], "Mo from the precursor alone": [0, 0, 0, 0, 0, 0, 0], "at_225_°C_where_the_cycles_give_no_growth": {"left_on_each_nm2": {"F*": 15}}}, "r²SCAN+rVV10": {"outcomes": {"50 to 225 °C": "no growth of Mo, with solid MoF3 favoured", "250 °C": "etching, with solid MoF3 favoured", "275 °C": "no growth of Mo, with solid MoF3 favoured", "300 to 375 °C": "etching, with solid C favoured", "400 °C": "etching, with solid MoC favoured", "425 to 475 °C": "etching, with solid C favoured", "500 to 650 °C": "etching, with solid MoC favoured"}, "°C": [100, 150, 200, 250, 300, 350, 400], "Mo in a cycle": [0, 0, 0, -0.75, -0.61, -3.7, -2.9], "Mo from the precursor alone": [0, 0, 0, 0, 0, 0, 0], "where_the_layer_swings_from_cycle_to_cycle_so_that_the_last_ones'_mean_is_given": "225 to 250 °C", "at_275_°C_where_the_cycles_give_no_growth": {"left_on_each_nm2": {"F*": 16, "C2*": 0.3, "Mo*": 0.22}}}, "optB88-vdW": {"outcomes": {"50 to 75 °C": "no growth of Mo, with solid MoF3 favoured", "100 °C": "no growth of Mo", "125 °C": "no growth of Mo, with solid C favoured", "150 to 225 °C": "no growth of Mo, with solid MoF3 favoured", "250 °C": "etching, with solid MoF3 favoured", "275 to 350 °C": "etching, with solid C favoured", "375 °C": "etching, with solid MoC favoured", "400 to 525 °C": "etching, with solid C favoured", "550 to 650 °C": "etching, with solid MoC favoured"}, "°C": [100, 150, 200, 250, 300, 350, 400], "Mo in a cycle": [-0.0079, 0, 0, -0.66, -2.7, -1.5, -0.94], "Mo from the precursor alone": [0, 0, 0, 0, 0, 0, 0], "where_the_layer_swings_from_cycle_to_cycle_so_that_the_last_ones'_mean_is_given": "250 °C", "at_225_°C_where_the_cycles_give_no_growth": {"left_on_each_nm2": {"F*": 16, "Mo*": 0.38}}}, "RPBE": {"outcomes": {"50 °C": "no growth of Mo", "75 to 150 °C": "no growth of Mo, with solid MoF3 favoured", "175 °C": "etching, with solid C favoured", "200 °C": "etching, with solid Mo2C favoured", "225 to 450 °C": "etching", "475 to 650 °C": "etching, with solid Mo2C favoured"}, "°C": [100, 150, 200, 250, 300, 350, 400], "Mo in a cycle": [0, -0.025, -0.25, -160, -130, -200, -420], "Mo from the precursor alone": [0, 0, -220, -160, -130, -200, -420], "still_changing_in_the_last_cycle": "475 and 525 °C", "where_the_layer_swings_from_cycle_to_cycle_so_that_the_last_ones'_mean_is_given": "200 °C", "at_150_°C_where_the_cycles_give_no_growth": {"left_on_each_nm2": {"F*": 11, "Mo*": 0.33}}}, "rev-vdW-DF2, if every adsorbate crowds every other": {"50 to 100 °C": "no growth of Mo", "125 to 150 °C": "no growth of Mo, with solid C favoured", "175 to 225 °C": "no growth of Mo, with solid MoF3 favoured", "250 °C": "etching, with solid MoF3 favoured", "275 to 350 °C": "etching, with solid Mo2C favoured", "375 to 650 °C": "etching, with solid MoC favoured"}, "rev-vdW-DF2, if a metal atom can join or leave the film with one halogen, as at a kink": {"50 to 75 °C": "no growth of Mo", "100 to 125 °C": "etching, with solid MoC favoured", "150 to 225 °C": "etching, with solid C favoured", "250 to 375 °C": "etching, with solid MoC favoured", "400 to 425 °C": "etching, with solid C favoured", "450 to 650 °C": "etching, with solid MoC favoured"}}, "one_simulated_cycle": {"about": "Cycle 100 of rev-vdW-DF2's simulation at 400 °C, on each nm². Only the largest amounts are given.", "doses": [{"dose": "MoF6", "gases_given_off_less_taken_up": {"MoF5(g)": 5.4, "MoF6(g)": -5.4}, "left_after_its_purge": {"C2*": 5.8, "F*": 5.4, "Mo*": 0.97}}, {"dose": "CH3OH", "gases_given_off_less_taken_up": {"H2(g)": 29, "CH3OH(g)": -16, "CO(g)": 14, "HCHO(g)": 2.6, "HF(g)": 2.1, "MoF6(g)": 0.4, "MoF5(g)": 0.16}, "left_after_its_purge": {"C2*": 5.8, "Mo*": 0.97}}]}, "simulated_window_up_to_400_°C": {"rev-vdW-DF2": "none", "r²SCAN+rVV10": "none", "optB88-vdW": "none", "RPBE": "none", "agreement": "No functional has one.", "rev-vdW-DF2, if every adsorbate crowds every other": "none", "rev-vdW-DF2, if a metal atom can join or leave the film with one halogen, as at a kink": "none"}}